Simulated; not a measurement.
{"material": "Be on AlN(0001)", "family": "contacts to nitride semiconductors", "design": {"semiconductor": "AlN", "face": "(0001)", "contact": "Be"}, "name": "Be on AlN(0001)", "semiconductor": "AlN", "semiconductor_face": "(0001)", "contact": "Be", "contact_structure": "hcp", "contact_space_group": "P6_3/mmc", "spin": "none, so any magnetic order is left out", "terminating_element": null, "segregated_element": null, "method": "Periodic cells of alternating semiconductor and contact, each with two interfaces and its own orientation of the contact, which takes the strain. The learned potential PET-MAD chose each cell's endings and arrangement. Our DFT code then relaxed all but the semiconductor's middle in r²SCAN (PAW, 480 eV). A barrier joins r²SCAN's Fermi level to the bulk's HSE06 band edges through the electrostatic potential in that middle, with spin–orbit coupling in the valence edge. It is the named face's, and the interface energy is the mean of that face's and the opposite one's. The interface energy is against the bulk semiconductor and the strained contact, whose strain energy is the learned potential's, at the chemical potentials given, which are in the middle of any range that is left free, and against the pure element for any added atoms. That with no reservoir has each cell at the potentials that favour it least, of those that the two crystals allow. A relaxation has settled once its forces are under 0.12 eV/Å and the next step promises under 0.03 eV, or once they are under 0.35 eV/Å and two steps have gained under 0.03 eV.", "check_against_measurements": {"summary": "This method failed its comparison with measurements on such contacts. Against published electron barriers of 13 contacts on GaN and AlN, it was 1.16 eV off (root mean square), though studies of n-type and p-type layers differ by more than that among themselves. Within one study, the difference between two contacts was 1.00 eV off, which is worse than the 0.42 eV of predicting none. AlGaN₂, BN, most compounds and interface energies are unchecked. That comparison came before the search was made to favour stoichiometric faces, and a rerun of most of its cases was still worse than predicting none. The calculated gaps of GaN and AlN are 3.15 and 5.61 eV, against a measured 3.43 (Liu et al., MRS Proceedings) and 6.02 (Physical Review B 82, 075208, 2010). So these values are this method's, and aren't known to be a real contact's.", "properties": {}}, "notes": ["on this polar face the barrier is rough, as the potential's slope in the semiconductor's middle is followed in a straight line to the face", "every interface is clean and at 0 K; the search lets the outer 3 to 4 Å of each crystal mix, which for a reactive metal can take up most or all of the contact, as that may be only 11 Å thick", "the search is short and can miss the lowest arrangement, and the barriers have no image lowering or band bending", "the k-mesh is shifted to leave out the zone's centre, so states at a band's very edge aren't sampled; a negative barrier means that the Fermi level lies in the band, and its size is rough", "VASP supplied the band edges' small steps from the k-mesh to the true extrema, and the spin–orbit shift", "in choosing the cells, any more or less N than a stoichiometric face has was priced at whichever end of the semiconductor's range of chemical potentials favours it least", "the search could add or remove outer atoms, so the element that meets the contact needn't be the one that usually ends this face"], "electron_barrier_eV": 2.84, "hole_barrier_eV": 2.77, "hse06_band_gap_eV": 5.61, "interface_energy_J_per_m2": 1.8, "interface_energy_with_no_reservoir_J_per_m2": 1.8, "values_are": "means over the cells", "cells_without_a_result": 0, "barrier_standard_error_eV": 0.16, "barrier_standard_error_is": "from the 0.27 eV by which such a contact's cells usually scatter", "chemical_potentials_against_the_elements_eV": {"Al": -1.63, "N": -1.63, "Be": 0.0}, "cells": [{"contact_face": "(0001)", "contact_strains_percent": [0.7, 0.7], "area_angstrom2": 58.5, "formula": "Al63Be111N63", "electron_barrier_eV": 3.0, "hole_barrier_eV": 2.61, "interface_energy_J_per_m2": 1.76, "rough_electron_barrier_at_the_opposite_face_eV": 2.04, "k_mesh": [4, 4, 1], "largest_force_eV_per_angstrom": 0.104, "relaxation_settled": true, "thickest_mixed_layer_angstrom": 0.0, "contact_atoms": 111, "contact_atoms_over_3.6_angstrom_from_the_semiconductors": 80, "structure_from_the_learned_potential": {"lattice_angstrom": [[-1.553, 8.069, 0.0], [-6.212, -5.38, 0.0], [-1.573, -0.875, 38.862]], "species": ["Be", "Be", "Be", "Be", "Be", "Be", "Be", "Be", "Be", "Be", "Be", "Be", "Be", "Be", "Be", "Be", "Be", "Be", "Be", "Be", "N", "N", "N", "N", "N", "N", "N", "Al", "Al", "Al", "Al", "Al", "Al", "Al", "N", "N", "N", "N", "N", "N", "N", "Al", "Al", "Al", "Al", "Al", "Al", "Al", "N", "N", "N", "N", "N", "N", "N", "Al", "Al", "Al", "Al", "Al", "Al", "Al", "N", "N", "N", "N", "N", "N", "N", "Al", "Al", "Al", "Al", "Al", "Al", "Al", "N", "N", "N", "N", "N", "N", "N", "Al", "Al", "Al", "Al", "Al", "Al", "Al", "N", "N", "N", "N", "N", "N", "N", "Al", "Al", "Al", "Al", "Al", "Al", "Al", "N", "N", "N", "N", "N", "N", "N", "Al", "Al", "Al", "Al", "Al", "Al", "Al", "N", "N", "N", "N", "N", "N", "N", "Al", "Al", "Al", "Al", "Al", "Al", "Al", "N", "N", "N", "N", "N", "N", "N", "Al", "Al", "Al", "Al", "Al", "Al", "Al", "Be", "Be", "Be", "Be", "Be", "Be", "Be", "Be", "Be", "Be", "Be", "Be", "Be", "Be", "Be", "Be", "Be", "Be", "Be", "Be", "Be", "Be", "Be", "Be", "Be", "Be", "Be", "Be", "Be", "Be", "Be", "Be", "Be", "Be", "Be", "Be", "Be", "Be", "Be", "Be", "Be", "Be", "Be", "Be", "Be", "Be", "Be", "Be", "Be", "Be", "Be", "Be", "Be", "Be", "Be", "Be", "Be", "Be", "Be", "Be", "Be", "Be", "Be", "Be", "Be", "Be", "Be", "Be", "Be", "Be", "Be", "Be", "Be", "Be", "Be", "Be", "Be", "Be", "Be", "Be", "Be", "Be", "Be", "Be", "Be", "Be", "Be", "Be", "Be", "Be", "Be"], "cartesian_positions_angstrom": [[-3.615, 0.092, -13.791], [-5.807, 0.345, -13.783], [-4.492, 2.121, -13.772], [-4.921, -1.7, -13.656], [-2.284, 1.884, -13.639], [-6.704, 2.378, -13.639], [-1.323, -0.115, -13.606], [-0.92, 3.85, -13.603], [-5.462, 4.221, -13.599], [-6.194, -3.627, -13.52], [-2.672, -1.938, -13.508], [-1.836, 5.93, -13.502], [-3.199, 3.963, -13.488], [-2.85, -0.147, -11.883], [-6.494, -0.123, -11.877], [-4.616, 2.982, -11.875], [-4.466, -2.757, -11.85], [-1.677, 7.911, -11.849], [-1.655, 2.889, -11.846], [-3.086, 5.352, -11.786], [-3.086, -0.009, -10.301], [-6.228, -0.014, -10.296], [-4.66, 2.706, -10.292], [-4.646, -2.695, -10.273], [-1.56, 8.056, -10.27], [-1.561, 2.701, -10.267], [-3.106, 5.378, -10.184], [-4.657, -0.891, -9.704], [-6.205, 1.786, -9.697], [-3.114, 1.787, -9.693], [-6.214, -3.588, -9.693], [-1.554, -0.896, -9.62], [-4.661, 4.479, -9.618], [-1.55, 4.481, -9.615], [-4.658, -0.894, -7.812], [-6.208, 1.789, -7.808], [-3.11, 1.79, -7.806], [-6.212, -3.588, -7.806], [-4.663, 4.479, -7.758], [-1.553, -0.893, -7.759], [-1.548, 4.479, -7.756], [-4.667, -2.684, -7.17], [-7.756, 2.692, -7.169], [-1.554, 2.679, -7.168], [-6.204, 0.002, -7.166], [-4.66, 2.681, -7.165], [-3.112, 0.002, -7.166], [-3.106, 5.379, -7.148], [-4.663, -2.687, -5.284], [-6.209, 0.001, -5.282], [-3.109, 0.0, -5.282], [-4.659, 2.686, -5.282], [0.005, 0.001, -5.284], [-1.554, 2.683, -5.283], [-3.106, 5.379, -5.271], [-6.212, -3.587, -4.671], [-1.551, 4.48, -4.674], [-4.659, -0.897, -4.67], [-6.211, 1.792, -4.67], [-1.552, -0.895, -4.673], [-3.107, 1.791, -4.67], [-4.662, 4.482, -4.673], [-6.212, -3.586, -2.781], [-1.553, 4.483, -2.781], [-4.659, -0.897, -2.781], [-6.212, 1.793, -2.781], [-1.553, -0.897, -2.781], [-3.106, 1.793, -2.781], [-4.659, 4.483, -2.781], [-4.659, -2.69, -2.193], [-6.212, 0.0, -2.193], [-3.106, 0.0, -2.193], [-4.659, 2.69, -2.193], [0.0, 0.0, -2.193], [-1.553, 2.69, -2.193], [-3.106, 5.38, -2.193], [-4.659, -2.69, -0.294], [-6.212, 0.0, -0.294], [-3.106, 0.0, -0.294], [-4.659, 2.69, -0.294], [0.0, 0.0, -0.294], [-1.553, 2.69, -0.294], [-3.106, 5.38, -0.294], [-6.212, -3.586, 0.294], [-1.553, 4.483, 0.294], [-4.659, -0.897, 0.294], [-6.212, 1.793, 0.294], [-1.553, -0.897, 0.294], [-3.106, 1.793, 0.294], [-4.659, 4.483, 0.294], [-6.212, -3.586, 2.193], [-1.553, 4.483, 2.193], [-4.659, -0.897, 2.193], [-6.212, 1.793, 2.193], [-1.553, -0.897, 2.193], [-3.106, 1.793, 2.193], [-4.659, 4.483, 2.193], [-4.659, -2.69, 2.781], [-6.212, 0.0, 2.781], [-3.106, 0.0, 2.781], [-4.659, 2.69, 2.781], [0.0, 0.0, 2.781], [-1.553, 2.69, 2.781], [-3.106, 5.38, 2.781], [-4.659, -2.69, 4.689], [-6.212, 0.0, 4.689], [-3.106, 0.0, 4.689], [-4.659, 2.69, 4.689], [-0.0, 0.0, 4.689], [-1.553, 2.69, 4.689], [-3.106, 5.38, 4.689], [-6.212, -3.586, 5.263], [-1.554, 4.484, 5.262], [-4.659, -0.897, 5.262], [-6.212, 1.794, 5.262], [-1.554, -0.897, 5.263], [-3.106, 1.794, 5.263], [-4.659, 4.483, 5.264], [-6.211, 1.794, 7.177], [-1.553, 4.484, 7.177], [-4.658, -0.896, 7.177], [-1.553, -0.896, 7.179], [-3.106, 1.795, 7.179], [-6.211, -3.586, 7.179], [-4.659, 4.484, 7.181], [-6.211, 0.001, 7.738], [-3.107, 0.002, 7.74], [-1.552, 2.692, 7.74], [-1.552, 8.07, 7.739], [-4.658, -2.688, 7.744], [-4.659, 2.691, 7.744], [-3.106, 5.38, 7.744], [-6.213, 0.001, 9.667], [-3.11, 0.002, 9.673], [-1.552, 2.693, 9.673], [-0.001, -0.003, 9.672], [-4.66, -2.688, 9.678], [-4.661, 2.69, 9.678], [-3.106, 5.38, 9.678], [-1.557, -0.892, 10.253], [-3.103, 1.794, 10.255], [-6.215, -3.59, 10.253], [-6.213, 1.786, 10.272], [-4.667, -0.892, 10.273], [-1.548, 4.488, 10.273], [-4.66, 4.484, 10.279], [-1.435, 2.192, 12.617], [-0.487, 0.138, 12.619], [-2.739, 0.345, 12.62], [-5.012, 0.546, 12.683], [-7.29, 0.76, 12.684], [-6.335, -1.32, 12.683], [-5.385, -3.398, 12.702], [-3.689, 2.408, 12.703], [-3.351, 6.355, 12.704], [-5.974, 2.609, 12.716], [-4.068, -1.519, 12.718], [-2.383, 4.276, 12.718], [-4.66, 4.478, 12.761], [-1.553, 0.888, 14.483], [-4.774, 3.151, 14.488], [-4.195, -2.832, 14.488], [-3.455, 5.037, 14.488], [-2.496, 2.953, 14.488], [-5.506, -4.707, 14.489], [-2.869, -0.961, 14.489], [-3.815, 1.089, 14.495], [-6.461, -2.631, 14.495], [-2.148, 6.898, 14.497], [-1.187, 4.824, 14.512], [-5.144, -0.762, 14.512], [-6.092, 1.294, 14.512], [-5.016, 0.544, 16.296], [-5.972, 2.613, 16.299], [-7.29, 0.748, 16.296], [-2.392, 4.265, 16.299], [-3.704, 2.406, 16.297], [-5.374, -3.391, 16.297], [-0.478, 0.128, 16.291], [-3.348, 6.333, 16.298], [-4.659, 4.472, 16.3], [-6.331, -1.323, 16.296], [-1.434, 2.197, 16.291], [-2.748, 0.334, 16.291], [-4.061, -1.53, 16.298], [-3.821, 1.092, 18.08], [-4.778, 3.16, 18.086], [-6.093, 1.298, 18.079], [-1.195, 4.814, 18.079], [-2.508, 2.952, 18.082], [-4.18, -2.842, 18.086], [-5.495, -4.704, 18.082], [-2.152, 6.884, 18.08], [-3.465, 5.021, 18.086], [-5.135, -0.772, 18.079], [-6.449, -2.636, 18.08], [-1.552, 0.884, 18.08], [-2.867, -0.978, 18.082], [-5.018, 0.538, 19.857], [-5.973, 2.608, 19.868], [-7.288, 0.744, 19.857], [-2.39, 4.262, 19.867], [-3.704, 2.401, 19.871], [-5.375, -3.394, 19.87], [-0.478, 0.124, 19.866], [-3.345, 6.33, 19.87], [-4.659, 4.469, 19.881], [-6.331, -1.325, 19.856], [-1.434, 2.193, 19.866], [-2.748, 0.33, 19.867], [-4.061, -1.532, 19.866], [-3.817, 1.091, 21.642], [-4.776, 3.158, 21.668], [-6.092, 1.297, 21.631], [-1.199, 4.809, 21.63], [-2.508, 2.948, 21.653], [-4.178, -2.848, 21.664], [-5.495, -4.707, 21.653], [-2.156, 6.882, 21.642], [-3.468, 5.018, 21.666], [-5.132, -0.778, 21.63], [-6.448, -2.646, 21.64], [-1.552, 0.879, 21.65], [-2.865, -0.982, 21.652], [-5.004, 0.537, 23.392], [-5.972, 2.625, 23.436], [-7.296, 0.754, 23.392], [-2.412, 4.248, 23.433], [-3.718, 2.396, 23.458], [-5.369, -3.386, 23.453], [-0.481, 0.128, 23.447], [-3.338, 6.316, 23.456], [-4.66, 4.465, 23.489], [-6.341, -1.343, 23.388], [-1.44, 2.181, 23.444], [-2.74, 0.325, 23.447], [-4.043, -1.549, 23.431]]}, "structure_relaxed_in_r2scan": {"lattice_angstrom": [[-1.553, 8.069, 0.0], [-6.212, -5.38, 0.0], [-1.646, -0.954, 38.839]], "species": ["Be", "Be", "Be", "Be", "Be", "Be", "Be", "Be", "Be", "Be", "Be", "Be", "Be", "Be", "Be", "Be", "Be", "Be", "Be", "Be", "N", "N", "N", "N", "N", "N", "N", "Al", "Al", "Al", "Al", "Al", "Al", "Al", "N", "N", "N", "N", "N", "N", "N", "Al", "Al", "Al", "Al", "Al", "Al", "Al", "N", "N", "N", "N", "N", "N", "N", "Al", "Al", "Al", "Al", "Al", "Al", "Al", "N", "N", "N", "N", "N", "N", "N", "Al", "Al", "Al", "Al", "Al", "Al", "Al", "N", "N", "N", "N", "N", "N", "N", "Al", "Al", "Al", "Al", "Al", "Al", "Al", "N", "N", "N", "N", "N", "N", "N", "Al", "Al", "Al", "Al", "Al", "Al", "Al", "N", "N", "N", "N", "N", "N", "N", "Al", "Al", "Al", "Al", "Al", "Al", "Al", "N", "N", "N", "N", "N", "N", "N", "Al", "Al", "Al", "Al", "Al", "Al", "Al", "N", "N", "N", "N", "N", "N", "N", "Al", "Al", "Al", "Al", "Al", "Al", "Al", "Be", "Be", "Be", "Be", "Be", "Be", "Be", "Be", "Be", "Be", "Be", "Be", "Be", "Be", "Be", "Be", "Be", "Be", "Be", "Be", "Be", "Be", "Be", "Be", "Be", "Be", "Be", "Be", "Be", "Be", "Be", "Be", "Be", "Be", "Be", "Be", "Be", "Be", "Be", "Be", "Be", "Be", "Be", "Be", "Be", "Be", "Be", "Be", "Be", "Be", "Be", "Be", "Be", "Be", "Be", "Be", "Be", "Be", "Be", "Be", "Be", "Be", "Be", "Be", "Be", "Be", "Be", "Be", "Be", "Be", "Be", "Be", "Be", "Be", "Be", "Be", "Be", "Be", "Be", "Be", "Be", "Be", "Be", "Be", "Be", "Be", "Be", "Be", "Be", "Be", "Be"], "cartesian_positions_angstrom": [[-3.541, 0.158, -13.789], [-5.689, 0.441, -13.699], [-4.391, 2.184, -13.762], [-4.853, -1.614, -13.627], [-2.222, 1.96, -13.65], [-6.593, 2.488, -13.565], [-1.278, 0.019, -13.583], [-0.846, 3.944, -13.558], [-5.362, 4.314, -13.573], [-6.146, -3.544, -13.515], [-2.621, -1.842, -13.452], [-1.736, 6.071, -13.388], [-3.133, 4.008, -13.472], [-2.87, -0.109, -11.869], [-6.7, 0.057, -11.808], [-4.769, 2.934, -11.875], [-4.518, -2.775, -11.841], [-1.678, 7.568, -11.807], [-1.548, 2.855, -11.841], [-2.874, 5.483, -11.735], [-3.098, -0.013, -10.281], [-6.245, -0.011, -10.246], [-4.684, 2.7, -10.283], [-4.663, -2.706, -10.26], [-1.578, 8.022, -10.24], [-1.563, 2.689, -10.254], [-3.118, 5.362, -10.141], [-4.677, -0.896, -9.718], [-6.221, 1.779, -9.669], [-3.127, 1.787, -9.71], [-6.226, -3.621, -9.706], [-1.569, -0.911, -9.61], [-4.671, 4.474, -9.637], [-1.561, 4.468, -9.608], [-4.666, -0.903, -7.796], [-6.214, 1.784, -7.766], [-3.12, 1.786, -7.793], [-6.221, -3.6, -7.79], [-4.674, 4.471, -7.746], [-1.567, -0.9, -7.729], [-1.557, 4.467, -7.727], [-4.675, -2.693, -7.183], [-7.767, 2.684, -7.171], [-1.562, 2.667, -7.176], [-6.211, -0.009, -7.172], [-4.665, 2.679, -7.168], [-3.125, -0.002, -7.174], [-3.117, 5.369, -7.16], [-4.668, -2.691, -5.279], [-6.213, -0.004, -5.272], [-3.116, -0.002, -5.275], [-4.661, 2.684, -5.271], [-0.0, -0.003, -5.272], [-1.558, 2.677, -5.275], [-3.112, 5.374, -5.265], [-6.215, -3.591, -4.678], [-1.556, 4.476, -4.683], [-4.664, -0.901, -4.677], [-6.214, 1.788, -4.678], [-1.557, -0.899, -4.683], [-3.111, 1.788, -4.676], [-4.666, 4.48, -4.681], [-6.212, -3.586, -2.781], [-1.553, 4.483, -2.781], [-4.659, -0.897, -2.781], [-6.212, 1.793, -2.781], [-1.553, -0.897, -2.781], [-3.106, 1.793, -2.781], [-4.659, 4.483, -2.781], [-4.659, -2.69, -2.193], [-6.212, 0.0, -2.193], [-3.106, 0.0, -2.193], [-4.659, 2.69, -2.193], [0.0, 0.0, -2.193], [-1.553, 2.69, -2.193], [-3.106, 5.38, -2.193], [-4.659, -2.69, -0.294], [-6.212, 0.0, -0.294], [-3.106, 0.0, -0.294], [-4.659, 2.69, -0.294], [0.0, 0.0, -0.294], [-1.553, 2.69, -0.294], [-3.106, 5.38, -0.294], [-6.212, -3.586, 0.294], [-1.553, 4.483, 0.294], [-4.659, -0.897, 0.294], [-6.212, 1.793, 0.294], [-1.553, -0.897, 0.294], [-3.106, 1.793, 0.294], [-4.659, 4.483, 0.294], [-6.212, -3.586, 2.193], [-1.553, 4.483, 2.193], [-4.659, -0.897, 2.193], [-6.212, 1.793, 2.193], [-1.553, -0.897, 2.193], [-3.106, 1.793, 2.193], [-4.659, 4.483, 2.193], [-4.659, -2.69, 2.781], [-6.212, 0.0, 2.781], [-3.106, 0.0, 2.781], [-4.659, 2.69, 2.781], [0.0, 0.0, 2.781], [-1.553, 2.69, 2.781], [-3.106, 5.38, 2.781], [-4.659, -2.689, 4.676], [-6.212, 0.001, 4.676], [-3.106, 0.001, 4.676], [-4.66, 2.691, 4.676], [-0.001, 0.001, 4.676], [-1.553, 2.691, 4.676], [-3.106, 5.38, 4.676], [-6.212, -3.585, 5.274], [-1.554, 4.485, 5.275], [-4.66, -0.896, 5.275], [-6.212, 1.794, 5.275], [-1.554, -0.896, 5.274], [-3.107, 1.795, 5.274], [-4.659, 4.484, 5.275], [-6.213, 1.795, 7.17], [-1.554, 4.486, 7.17], [-4.66, -0.894, 7.17], [-1.555, -0.895, 7.169], [-3.108, 1.796, 7.168], [-6.212, -3.584, 7.168], [-4.66, 4.486, 7.169], [-6.213, 0.002, 7.768], [-3.107, 0.003, 7.766], [-1.554, 2.692, 7.764], [-1.555, 8.071, 7.766], [-4.659, -2.688, 7.77], [-4.661, 2.694, 7.77], [-3.108, 5.381, 7.771], [-6.212, 0.003, 9.666], [-3.108, 0.005, 9.662], [-1.554, 2.692, 9.659], [-0.002, 0.003, 9.661], [-4.66, -2.687, 9.664], [-4.662, 2.694, 9.666], [-3.108, 5.382, 9.668], [-1.555, -0.891, 10.288], [-3.106, 1.798, 10.288], [-6.215, -3.584, 10.287], [-6.213, 1.794, 10.299], [-4.661, -0.894, 10.301], [-1.551, 4.486, 10.299], [-4.662, 4.486, 10.318], [-1.419, 2.178, 12.636], [-0.487, 0.111, 12.636], [-2.737, 0.339, 12.637], [-5.003, 0.541, 12.673], [-7.299, 0.746, 12.672], [-6.332, -1.345, 12.667], [-5.378, -3.418, 12.696], [-3.68, 2.402, 12.699], [-3.354, 6.343, 12.696], [-5.971, 2.597, 12.705], [-4.059, -1.534, 12.7], [-2.388, 4.258, 12.704], [-4.658, 4.466, 12.751], [-1.544, 0.887, 14.476], [-4.765, 3.147, 14.491], [-4.189, -2.825, 14.492], [-3.446, 5.038, 14.493], [-2.484, 2.947, 14.489], [-5.501, -4.71, 14.487], [-2.866, -0.954, 14.487], [-3.809, 1.093, 14.495], [-6.452, -2.63, 14.494], [-2.147, 6.896, 14.495], [-1.176, 4.82, 14.504], [-5.132, -0.761, 14.502], [-6.088, 1.29, 14.506], [-5.025, 0.539, 16.282], [-5.976, 2.609, 16.292], [-7.297, 0.747, 16.284], [-2.395, 4.262, 16.293], [-3.711, 2.407, 16.293], [-5.375, -3.394, 16.287], [-0.481, 0.122, 16.283], [-3.349, 6.333, 16.289], [-4.667, 4.47, 16.297], [-6.333, -1.327, 16.282], [-1.431, 2.192, 16.28], [-2.751, 0.334, 16.279], [-4.063, -1.533, 16.288], [-3.82, 1.093, 18.08], [-4.769, 3.158, 18.081], [-6.086, 1.296, 18.077], [-1.183, 4.814, 18.075], [-2.501, 2.948, 18.078], [-4.179, -2.839, 18.085], [-5.492, -4.702, 18.078], [-2.147, 6.886, 18.078], [-3.456, 5.023, 18.088], [-5.132, -0.771, 18.074], [-6.451, -2.631, 18.078], [-1.549, 0.886, 18.075], [-2.866, -0.976, 18.078], [-5.028, 0.533, 19.85], [-5.98, 2.607, 19.862], [-7.298, 0.744, 19.854], [-2.395, 4.261, 19.874], [-3.714, 2.401, 19.868], [-5.38, -3.394, 19.866], [-0.484, 0.123, 19.866], [-3.347, 6.33, 19.871], [-4.664, 4.466, 19.877], [-6.336, -1.327, 19.855], [-1.438, 2.191, 19.864], [-2.753, 0.328, 19.862], [-4.063, -1.536, 19.866], [-3.818, 1.093, 21.642], [-4.775, 3.158, 21.66], [-6.089, 1.292, 21.625], [-1.179, 4.814, 21.628], [-2.503, 2.951, 21.652], [-4.176, -2.844, 21.668], [-5.492, -4.705, 21.652], [-2.147, 6.884, 21.647], [-3.461, 5.027, 21.686], [-5.125, -0.782, 21.624], [-6.449, -2.638, 21.642], [-1.552, 0.883, 21.654], [-2.866, -0.971, 21.656], [-5.016, 0.522, 23.371], [-5.974, 2.616, 23.428], [-7.316, 0.756, 23.4], [-2.407, 4.277, 23.456], [-3.714, 2.4, 23.451], [-5.374, -3.385, 23.458], [-0.487, 0.133, 23.458], [-3.34, 6.341, 23.464], [-4.647, 4.474, 23.51], [-6.348, -1.34, 23.392], [-1.445, 2.188, 23.449], [-2.74, 0.328, 23.445], [-4.035, -1.548, 23.43]]}}, {"contact_face": "(0001)", "contact_strains_percent": [0.7, 0.7], "area_angstrom2": 58.5, "formula": "Al63Be98N63", "electron_barrier_eV": 2.82, "hole_barrier_eV": 2.78, "interface_energy_J_per_m2": 1.77, "rough_electron_barrier_at_the_opposite_face_eV": 1.94, "k_mesh": [4, 4, 1], "largest_force_eV_per_angstrom": 0.014, "relaxation_settled": true, "thickest_mixed_layer_angstrom": 0.0, "contact_atoms": 98, "contact_atoms_over_3.6_angstrom_from_the_semiconductors": 67, "structure_from_the_learned_potential": {"lattice_angstrom": [[-1.553, 8.069, 0.0], [-6.212, -5.38, 0.0], [-1.763, -5.881, 37.09]], "species": ["Be", "Be", "Be", "Be", "Be", "Be", "Be", "Be", "Be", "Be", "Be", "Be", "Be", "Be", "Be", "Be", "Be", "Be", "Be", "Be", "N", "N", "N", "N", "N", "N", "N", "Al", "Al", "Al", "Al", "Al", "Al", "Al", "N", "N", "N", "N", "N", "N", "N", "Al", "Al", "Al", "Al", "Al", "Al", "Al", "N", "N", "N", "N", "N", "N", "N", "Al", "Al", "Al", "Al", "Al", "Al", "Al", "N", "N", "N", "N", "N", "N", "N", "Al", "Al", "Al", "Al", "Al", "Al", "Al", "N", "N", "N", "N", "N", "N", "N", "Al", "Al", "Al", "Al", "Al", "Al", "Al", "N", "N", "N", "N", "N", "N", "N", "Al", "Al", "Al", "Al", "Al", "Al", "Al", "N", "N", "N", "N", "N", "N", "N", "Al", "Al", "Al", "Al", "Al", "Al", "Al", "N", "N", "N", "N", "N", "N", "N", "Al", "Al", "Al", "Al", "Al", "Al", "Al", "N", "N", "N", "N", "N", "N", "N", "Al", "Al", "Al", "Al", "Al", "Al", "Al", "Be", "Be", "Be", "Be", "Be", "Be", "Be", "Be", "Be", "Be", "Be", "Be", "Be", "Be", "Be", "Be", "Be", "Be", "Be", "Be", "Be", "Be", "Be", "Be", "Be", "Be", "Be", "Be", "Be", "Be", "Be", "Be", "Be", "Be", "Be", "Be", "Be", "Be", "Be", "Be", "Be", "Be", "Be", "Be", "Be", "Be", "Be", "Be", "Be", "Be", "Be", "Be", "Be", "Be", "Be", "Be", "Be", "Be", "Be", "Be", "Be", "Be", "Be", "Be", "Be", "Be", "Be", "Be", "Be", "Be", "Be", "Be", "Be", "Be", "Be", "Be", "Be", "Be"], "cartesian_positions_angstrom": [[-1.328, 2.242, -13.767], [-3.177, 5.858, -13.767], [-5.35, 2.486, -13.719], [-5.416, 0.24, -13.703], [-3.538, -1.031, -13.638], [-5.587, -2.042, -13.64], [-5.633, -4.294, -13.612], [-5.152, 4.744, -13.608], [-7.326, 1.427, -13.591], [-3.396, 1.284, -13.588], [-1.512, 0.014, -13.584], [-1.285, 4.564, -13.532], [-3.25, 3.539, -13.503], [-1.77, 2.987, -11.859], [-3.029, 5.03, -11.855], [-4.382, 2.772, -11.85], [-6.392, -0.07, -11.848], [-4.645, -2.707, -11.853], [-0.065, -0.034, -11.85], [-3.014, 0.041, -11.847], [-0.005, -0.003, -10.279], [-4.662, -2.692, -10.277], [-1.563, 2.707, -10.268], [-4.647, 2.687, -10.27], [-3.106, 5.358, -10.265], [-6.218, 0.0, -10.268], [-3.096, -0.003, -10.27], [-6.228, -3.58, -9.684], [-6.203, 1.797, -9.684], [-4.66, -0.893, -9.674], [-1.552, -0.92, -9.67], [-4.662, 4.478, -9.654], [-3.097, 1.792, -9.647], [-1.554, 4.485, -9.622], [-6.215, -3.587, -7.801], [-6.21, 1.794, -7.801], [-4.658, -0.897, -7.796], [-1.552, -0.903, -7.793], [-4.663, 4.482, -7.781], [-3.104, 1.789, -7.777], [-1.551, 4.483, -7.76], [0.001, -0.001, -7.174], [-4.665, -2.69, -7.169], [-3.104, -0.006, -7.166], [-4.661, 2.688, -7.164], [-6.207, 0.005, -7.163], [-1.551, 2.685, -7.157], [-3.11, 5.379, -7.156], [-4.662, -2.69, -5.285], [-6.21, 0.001, -5.281], [-3.106, -0.003, -5.283], [-4.66, 2.689, -5.282], [0.0, -0.001, -5.288], [-1.552, 2.687, -5.277], [-3.108, 5.379, -5.277], [-6.212, -3.589, -4.671], [-1.552, 4.482, -4.672], [-4.659, -0.898, -4.671], [-6.212, 1.794, -4.671], [-1.552, -0.897, -4.671], [-3.107, 1.791, -4.671], [-4.661, 4.482, -4.671], [-6.212, -3.586, -2.781], [-1.553, 4.483, -2.781], [-4.659, -0.897, -2.781], [-6.212, 1.793, -2.781], [-1.553, -0.897, -2.781], [-3.106, 1.793, -2.781], [-4.659, 4.483, -2.781], [-4.659, -2.69, -2.193], [-6.212, 0.0, -2.193], [-3.106, 0.0, -2.193], [-4.659, 2.69, -2.193], [0.0, 0.0, -2.193], [-1.553, 2.69, -2.193], [-3.106, 5.38, -2.193], [-4.659, -2.69, -0.294], [-6.212, 0.0, -0.294], [-3.106, 0.0, -0.294], [-4.659, 2.69, -0.294], [0.0, 0.0, -0.294], [-1.553, 2.69, -0.294], [-3.106, 5.38, -0.294], [-6.212, -3.586, 0.294], [-1.553, 4.483, 0.294], [-4.659, -0.897, 0.294], [-6.212, 1.793, 0.294], [-1.553, -0.897, 0.294], [-3.106, 1.793, 0.294], [-4.659, 4.483, 0.294], [-6.212, -3.586, 2.193], [-1.553, 4.483, 2.193], [-4.659, -0.897, 2.193], [-6.212, 1.793, 2.193], [-1.553, -0.897, 2.193], [-3.106, 1.793, 2.193], [-4.659, 4.483, 2.193], [-4.659, -2.69, 2.781], [-6.212, 0.0, 2.781], [-3.106, 0.0, 2.781], [-4.659, 2.69, 2.781], [0.0, 0.0, 2.781], [-1.553, 2.69, 2.781], [-3.106, 5.38, 2.781], [-4.659, -2.689, 4.689], [-6.212, 0.0, 4.689], [-3.106, 0.0, 4.688], [-4.66, 2.69, 4.689], [-0.001, 0.0, 4.688], [-1.553, 2.69, 4.688], [-3.106, 5.38, 4.689], [-6.212, -3.586, 5.262], [-1.553, 4.483, 5.263], [-4.659, -0.896, 5.263], [-6.213, 1.793, 5.263], [-1.554, -0.896, 5.262], [-3.106, 1.794, 5.262], [-4.659, 4.483, 5.262], [-6.211, -3.586, 7.177], [-3.105, 1.796, 7.177], [-4.659, 4.484, 7.178], [-1.555, -0.895, 7.177], [-4.659, -0.894, 7.179], [-1.552, 4.484, 7.179], [-6.213, 1.794, 7.179], [-3.106, 5.382, 7.739], [-4.66, -2.688, 7.739], [-4.659, 2.691, 7.739], [-1.552, 2.69, 7.742], [-3.106, 0.004, 7.743], [-0.003, 0.001, 7.743], [-6.212, 0.002, 7.745], [-4.661, 2.693, 9.671], [-3.11, 5.38, 9.67], [-4.66, -2.689, 9.671], [-1.55, 2.689, 9.674], [-3.108, 0.007, 9.675], [-0.007, -0.002, 9.674], [-6.214, 0.001, 9.681], [-1.56, 4.483, 10.261], [-6.213, 1.798, 10.263], [-4.658, -0.898, 10.263], [-3.107, 1.804, 10.268], [-4.661, 4.484, 10.264], [-6.206, -3.591, 10.268], [-1.564, -0.9, 10.269], [-2.632, 5.513, 12.618], [-4.807, 2.198, 12.62], [-5.036, -2.33, 12.623], [-3.012, -1.312, 12.662], [-6.701, 3.443, 12.662], [-2.761, 3.249, 12.662], [-0.828, 1.982, 12.713], [-4.902, -0.09, 12.715], [-6.812, 1.194, 12.716], [-0.999, -0.289, 12.714], [-2.882, 0.997, 12.717], [-6.97, -1.104, 12.718], [-4.675, 4.483, 12.764], [-7.43, 2.35, 14.48], [-1.455, 3.162, 14.481], [-3.593, -0.138, 14.482], [-3.729, -2.407, 14.489], [-5.397, 3.367, 14.488], [-3.351, 4.416, 14.487], [-5.637, -1.18, 14.495], [-1.336, 5.454, 14.495], [-1.57, 0.895, 14.496], [-5.505, 1.101, 14.496], [-3.493, 2.147, 14.507], [-1.694, -1.394, 14.507], [-5.739, -3.446, 14.508], [-4.679, 4.48, 16.3], [-4.798, 2.205, 16.29], [-4.919, -0.071, 16.294], [-5.036, -2.35, 16.292], [-6.71, 3.445, 16.293], [-6.831, 1.168, 16.294], [-6.946, -1.108, 16.295], [-0.858, 1.998, 16.296], [-0.974, -0.279, 16.296], [-2.649, 5.514, 16.289], [-2.768, 3.238, 16.293], [-2.888, 0.96, 16.297], [-3.007, -1.314, 16.295], [-5.396, 3.376, 18.079], [-5.517, 1.1, 18.078], [-5.635, -1.176, 18.082], [-5.755, -3.451, 18.084], [-7.428, 2.342, 18.078], [-1.334, 5.445, 18.079], [-1.455, 3.169, 18.078], [-1.574, 0.894, 18.078], [-1.694, -1.384, 18.081], [-3.366, 4.411, 18.077], [-3.486, 2.135, 18.082], [-3.605, -0.142, 18.081], [-3.724, -2.418, 18.085], [-4.679, 4.479, 19.858], [-4.8, 2.204, 19.864], [-4.922, -0.071, 19.857], [-5.039, -2.35, 19.88], [-6.713, 3.444, 19.864], [-6.834, 1.168, 19.861], [-6.95, -1.107, 19.862], [-0.859, 1.995, 19.857], [-0.979, -0.28, 19.858], [-2.649, 5.514, 19.859], [-2.769, 3.236, 19.862], [-2.893, 0.962, 19.864], [-3.01, -1.315, 19.874], [-5.408, 3.368, 21.65], [-5.527, 1.108, 21.641], [-5.642, -1.189, 21.65], [-5.747, -3.453, 21.656], [-7.439, 2.347, 21.648], [-1.33, 5.447, 21.651], [-1.455, 3.173, 21.651], [-1.586, 0.895, 21.64], [-1.703, -1.395, 21.65], [-3.354, 4.406, 21.641], [-3.493, 2.134, 21.66], [-3.597, -0.144, 21.657], [-3.733, -2.408, 21.665]]}, "structure_relaxed_in_r2scan": {"lattice_angstrom": [[-1.553, 8.069, 0.0], [-6.212, -5.38, 0.0], [-1.804, -5.904, 37.077]], "species": ["Be", "Be", "Be", "Be", "Be", "Be", "Be", "Be", "Be", "Be", "Be", "Be", "Be", "Be", "Be", "Be", "Be", "Be", "Be", "Be", "N", "N", "N", "N", "N", "N", "N", "Al", "Al", "Al", "Al", "Al", "Al", "Al", "N", "N", "N", "N", "N", "N", "N", "Al", "Al", "Al", "Al", "Al", "Al", "Al", "N", "N", "N", "N", "N", "N", "N", "Al", "Al", "Al", "Al", "Al", "Al", "Al", "N", "N", "N", "N", "N", "N", "N", "Al", "Al", "Al", "Al", "Al", "Al", "Al", "N", "N", "N", "N", "N", "N", "N", "Al", "Al", "Al", "Al", "Al", "Al", "Al", "N", "N", "N", "N", "N", "N", "N", "Al", "Al", "Al", "Al", "Al", "Al", "Al", "N", "N", "N", "N", "N", "N", "N", "Al", "Al", "Al", "Al", "Al", "Al", "Al", "N", "N", "N", "N", "N", "N", "N", "Al", "Al", "Al", "Al", "Al", "Al", "Al", "N", "N", "N", "N", "N", "N", "N", "Al", "Al", "Al", "Al", "Al", "Al", "Al", "Be", "Be", "Be", "Be", "Be", "Be", "Be", "Be", "Be", "Be", "Be", "Be", "Be", "Be", "Be", "Be", "Be", "Be", "Be", "Be", "Be", "Be", "Be", "Be", "Be", "Be", "Be", "Be", "Be", "Be", "Be", "Be", "Be", "Be", "Be", "Be", "Be", "Be", "Be", "Be", "Be", "Be", "Be", "Be", "Be", "Be", "Be", "Be", "Be", "Be", "Be", "Be", "Be", "Be", "Be", "Be", "Be", "Be", "Be", "Be", "Be", "Be", "Be", "Be", "Be", "Be", "Be", "Be", "Be", "Be", "Be", "Be", "Be", "Be", "Be", "Be", "Be", "Be"], "cartesian_positions_angstrom": [[-1.287, 2.23, -13.7], [-3.137, 5.909, -13.71], [-5.313, 2.499, -13.666], [-5.376, 0.254, -13.626], [-3.501, -1.01, -13.622], [-5.56, -2.019, -13.613], [-5.568, -4.26, -13.588], [-5.082, 4.779, -13.581], [-7.278, 1.443, -13.58], [-3.371, 1.308, -13.573], [-1.473, 0.032, -13.577], [-1.272, 4.562, -13.486], [-3.219, 3.527, -13.447], [-1.878, 3.07, -11.804], [-3.017, 4.91, -11.802], [-4.246, 2.897, -11.794], [-6.513, -0.123, -11.808], [-4.658, -2.801, -11.838], [-0.118, 0.032, -11.849], [-2.915, 0.059, -11.838], [-0.008, 0.002, -10.268], [-4.661, -2.7, -10.26], [-1.566, 2.699, -10.224], [-4.644, 2.692, -10.237], [-3.111, 5.366, -10.22], [-6.227, -0.004, -10.243], [-3.09, 0.003, -10.262], [-6.233, -3.578, -9.678], [-6.2, 1.799, -9.702], [-4.66, -0.892, -9.698], [-1.55, -0.919, -9.671], [-4.656, 4.48, -9.638], [-3.099, 1.795, -9.638], [-1.563, 4.48, -9.62], [-6.216, -3.588, -7.775], [-6.213, 1.795, -7.788], [-4.658, -0.897, -7.789], [-1.553, -0.9, -7.771], [-4.666, 4.484, -7.749], [-3.109, 1.786, -7.749], [-1.553, 4.483, -7.734], [0.001, -0.002, -7.179], [-4.667, -2.687, -7.173], [-3.107, -0.008, -7.17], [-4.666, 2.687, -7.169], [-6.207, 0.005, -7.176], [-1.554, 2.685, -7.162], [-3.109, 5.38, -7.161], [-4.663, -2.688, -5.275], [-6.208, 0.002, -5.276], [-3.107, -0.004, -5.274], [-4.662, 2.689, -5.272], [0.0, -0.001, -5.278], [-1.553, 2.687, -5.268], [-3.108, 5.38, -5.267], [-6.213, -3.588, -4.678], [-1.552, 4.483, -4.681], [-4.66, -0.897, -4.677], [-6.213, 1.793, -4.678], [-1.553, -0.897, -4.678], [-3.108, 1.791, -4.679], [-4.662, 4.483, -4.679], [-6.212, -3.586, -2.781], [-1.553, 4.483, -2.781], [-4.659, -0.897, -2.781], [-6.212, 1.793, -2.781], [-1.553, -0.897, -2.781], [-3.106, 1.793, -2.781], [-4.659, 4.483, -2.781], [-4.659, -2.69, -2.193], [-6.212, 0.0, -2.193], [-3.106, 0.0, -2.193], [-4.659, 2.69, -2.193], [0.0, 0.0, -2.193], [-1.553, 2.69, -2.193], [-3.106, 5.38, -2.193], [-4.659, -2.69, -0.294], [-6.212, 0.0, -0.294], [-3.106, 0.0, -0.294], [-4.659, 2.69, -0.294], [0.0, 0.0, -0.294], [-1.553, 2.69, -0.294], [-3.106, 5.38, -0.294], [-6.212, -3.586, 0.294], [-1.553, 4.483, 0.294], [-4.659, -0.897, 0.294], [-6.212, 1.793, 0.294], [-1.553, -0.897, 0.294], [-3.106, 1.793, 0.294], [-4.659, 4.483, 0.294], [-6.212, -3.586, 2.193], [-1.553, 4.483, 2.193], [-4.659, -0.897, 2.193], [-6.212, 1.793, 2.193], [-1.553, -0.897, 2.193], [-3.106, 1.793, 2.193], [-4.659, 4.483, 2.193], [-4.659, -2.69, 2.781], [-6.212, 0.0, 2.781], [-3.106, 0.0, 2.781], [-4.659, 2.69, 2.781], [0.0, 0.0, 2.781], [-1.553, 2.69, 2.781], [-3.106, 5.38, 2.781], [-4.658, -2.69, 4.678], [-6.211, -0.001, 4.678], [-3.105, -0.001, 4.678], [-4.658, 2.689, 4.678], [0.001, -0.001, 4.678], [-1.552, 2.689, 4.678], [-3.105, 5.378, 4.678], [-6.21, -3.587, 5.272], [-1.552, 4.482, 5.273], [-4.658, -0.897, 5.273], [-6.211, 1.792, 5.273], [-1.552, -0.898, 5.272], [-3.105, 1.793, 5.272], [-4.658, 4.482, 5.273], [-6.209, -3.588, 7.169], [-3.104, 1.792, 7.169], [-4.657, 4.482, 7.172], [-1.552, -0.898, 7.169], [-4.657, -0.897, 7.17], [-1.55, 4.481, 7.169], [-6.21, 1.792, 7.17], [-3.103, 5.377, 7.763], [-4.657, -2.69, 7.765], [-4.657, 2.687, 7.764], [-1.55, 2.688, 7.763], [-3.104, -0.001, 7.763], [0.001, -0.002, 7.764], [-6.21, -0.001, 7.766], [-4.656, 2.687, 9.664], [-3.104, 5.375, 9.661], [-4.657, -2.692, 9.665], [-1.549, 2.686, 9.661], [-3.104, -0.003, 9.662], [0.001, -0.004, 9.663], [-6.21, -0.002, 9.666], [-1.553, 4.478, 10.292], [-6.209, 1.793, 10.293], [-4.657, -0.901, 10.291], [-3.103, 1.794, 10.288], [-4.656, 4.479, 10.297], [-6.207, -3.593, 10.287], [-1.556, -0.905, 10.287], [-2.646, 5.511, 12.626], [-4.818, 2.19, 12.637], [-5.056, -2.337, 12.637], [-3.012, -1.316, 12.652], [-6.711, 3.444, 12.648], [-2.771, 3.241, 12.657], [-0.851, 1.975, 12.7], [-4.912, -0.095, 12.707], [-6.83, 1.184, 12.709], [-1.003, -0.287, 12.705], [-2.894, 0.981, 12.701], [-6.978, -1.109, 12.703], [-4.688, 4.476, 12.75], [-7.432, 2.356, 14.478], [-1.461, 3.177, 14.481], [-3.601, -0.132, 14.486], [-3.734, -2.398, 14.482], [-5.404, 3.374, 14.491], [-3.357, 4.424, 14.481], [-5.646, -1.17, 14.501], [-1.347, 5.459, 14.495], [-1.581, 0.905, 14.498], [-5.512, 1.114, 14.491], [-3.496, 2.152, 14.502], [-1.698, -1.384, 14.505], [-5.749, -3.443, 14.504], [-4.676, 4.476, 16.291], [-4.798, 2.203, 16.282], [-4.917, -0.073, 16.286], [-5.04, -2.348, 16.288], [-6.711, 3.445, 16.281], [-6.83, 1.168, 16.29], [-6.95, -1.107, 16.285], [-0.859, 1.997, 16.286], [-0.974, -0.28, 16.286], [-2.649, 5.512, 16.277], [-2.764, 3.238, 16.284], [-2.889, 0.96, 16.287], [-3.007, -1.311, 16.289], [-5.4, 3.384, 18.079], [-5.517, 1.107, 18.076], [-5.641, -1.162, 18.081], [-5.756, -3.447, 18.083], [-7.434, 2.352, 18.073], [-1.344, 5.454, 18.076], [-1.455, 3.178, 18.074], [-1.583, 0.902, 18.078], [-1.695, -1.379, 18.083], [-3.368, 4.418, 18.071], [-3.49, 2.146, 18.079], [-3.61, -0.132, 18.077], [-3.727, -2.411, 18.079], [-4.67, 4.47, 19.862], [-4.796, 2.205, 19.866], [-4.924, -0.066, 19.858], [-5.041, -2.353, 19.886], [-6.712, 3.443, 19.866], [-6.835, 1.165, 19.862], [-6.948, -1.108, 19.866], [-0.864, 1.989, 19.864], [-0.974, -0.282, 19.862], [-2.647, 5.512, 19.859], [-2.76, 3.237, 19.864], [-2.889, 0.959, 19.868], [-3.009, -1.315, 19.885], [-5.414, 3.373, 21.659], [-5.523, 1.119, 21.649], [-5.634, -1.174, 21.661], [-5.75, -3.445, 21.665], [-7.449, 2.351, 21.656], [-1.331, 5.455, 21.655], [-1.45, 3.18, 21.659], [-1.583, 0.901, 21.654], [-1.7, -1.386, 21.66], [-3.355, 4.411, 21.649], [-3.491, 2.15, 21.66], [-3.6, -0.132, 21.659], [-3.729, -2.415, 21.68]]}}, {"contact_face": "(0001)", "contact_strains_percent": [3.7, 3.7], "area_angstrom2": 33.4, "formula": "Al36Be53N36", "electron_barrier_eV": 2.69, "hole_barrier_eV": 2.92, "interface_energy_J_per_m2": 1.88, "rough_electron_barrier_at_the_opposite_face_eV": 2.11, "k_mesh": [6, 6, 1], "largest_force_eV_per_angstrom": 0.021, "relaxation_settled": true, "thickest_mixed_layer_angstrom": 0.0, "contact_atoms": 53, "contact_atoms_over_3.6_angstrom_from_the_semiconductors": 37, "structure_from_the_learned_potential": {"lattice_angstrom": [[6.212, 0.0, 0.0], [-3.106, 5.38, 0.0], [-0.004, 1.784, 37.049]], "species": ["Be", "Be", "Be", "Be", "Be", "Be", "Be", "Be", "Be", "Be", "Be", "N", "N", "N", "N", "Al", "Al", "Al", "Al", "N", "N", "N", "N", "Al", "Al", "Al", "Al", "N", "N", "N", "N", "Al", "Al", "Al", "Al", "N", "N", "N", "N", "Al", "Al", "Al", "Al", "N", "N", "N", "N", "Al", "Al", "Al", "Al", "N", "N", "N", "N", "Al", "Al", "Al", "Al", "N", "N", "N", "N", "Al", "Al", "Al", "Al", "N", "N", "N", "N", "Al", "Al", "Al", "Al", "N", "N", "N", "N", "Al", "Al", "Al", "Al", "Be", "Be", "Be", "Be", "Be", "Be", "Be", "Be", "Be", "Be", "Be", "Be", "Be", "Be", "Be", "Be", "Be", "Be", "Be", "Be", "Be", "Be", "Be", "Be", "Be", "Be", "Be", "Be", "Be", "Be", "Be", "Be", "Be", "Be", "Be", "Be", "Be", "Be", "Be", "Be", "Be", "Be"], "cartesian_positions_angstrom": [[-1.068, 3.275, -13.71], [3.378, 4.658, -13.711], [2.349, 0.114, -13.709], [1.132, 3.979, -13.58], [2.885, 2.402, -13.58], [0.643, 1.673, -13.58], [4.657, 0.894, -13.492], [4.532, 2.377, -11.854], [6.012, 0.261, -11.855], [3.437, 0.037, -11.854], [1.55, 2.681, -11.83], [4.643, 2.672, -10.278], [0.021, 5.371, -10.278], [-0.004, 0.019, -10.277], [1.553, 2.688, -10.242], [-1.553, 4.48, -9.72], [3.098, 1.779, -9.643], [1.567, 4.481, -9.644], [-0.008, 1.803, -9.643], [-1.553, 4.481, -7.818], [3.103, 1.788, -7.774], [1.557, 4.481, -7.774], [-0.002, 1.795, -7.774], [-0.005, 5.372, -7.168], [0.007, -0.002, -7.168], [-1.556, 2.695, -7.168], [1.552, 2.688, -7.158], [0.002, -0.002, -5.283], [-1.554, 2.69, -5.283], [3.104, -0.003, -5.283], [1.553, 2.688, -5.278], [1.553, 4.482, -4.674], [3.106, 1.792, -4.674], [-1.553, 4.482, -4.671], [-0.001, 1.792, -4.674], [1.553, 4.483, -2.781], [3.106, 1.793, -2.781], [-1.553, 4.483, -2.781], [0.0, 1.793, -2.781], [0.0, 0.0, -2.193], [-1.553, 2.69, -2.193], [3.106, 0.0, -2.193], [1.553, 2.69, -2.193], [0.0, 0.0, -0.294], [-1.553, 2.69, -0.294], [3.106, 0.0, -0.294], [1.553, 2.69, -0.294], [1.553, 4.483, 0.294], [3.106, 1.793, 0.294], [-1.553, 4.483, 0.294], [0.0, 1.793, 0.294], [1.553, 4.483, 2.193], [3.106, 1.793, 2.193], [-1.553, 4.483, 2.193], [0.0, 1.793, 2.193], [0.0, 0.0, 2.781], [-1.553, 2.69, 2.781], [3.106, 0.0, 2.781], [1.553, 2.69, 2.781], [0.0, 0.0, 4.688], [-1.553, 2.69, 4.688], [3.106, -0.0, 4.688], [1.554, 2.69, 4.688], [1.553, 4.483, 5.262], [3.106, 1.793, 5.262], [-1.554, 4.483, 5.262], [0.0, 1.794, 5.261], [0.002, 1.796, 7.177], [1.554, 4.483, 7.177], [3.108, 1.792, 7.177], [-1.555, 4.484, 7.178], [-1.552, 2.69, 7.739], [-0.001, 5.378, 7.742], [1.556, 2.691, 7.742], [6.211, 0.003, 7.741], [4.659, 2.69, 9.672], [-0.004, 0.01, 9.674], [1.564, 2.689, 9.675], [-0.007, 5.371, 9.675], [3.118, 1.78, 10.267], [0.005, 1.81, 10.266], [-1.572, 4.479, 10.268], [1.553, 4.483, 10.267], [4.662, 2.678, 12.61], [2.864, 4.215, 12.677], [0.683, 3.467, 12.677], [4.23, 0.352, 12.677], [0.236, 1.178, 12.743], [-1.144, 4.974, 12.743], [2.471, 1.881, 12.744], [1.997, 3.182, 14.481], [5.554, 0.117, 14.481], [0.219, 4.73, 14.48], [1.554, 0.884, 14.496], [3.796, 1.651, 14.502], [-2.006, 3.938, 14.502], [-0.231, 2.44, 14.502], [2.438, 1.906, 16.289], [4.659, 2.674, 16.284], [2.884, 4.211, 16.284], [4.216, 0.369, 16.284], [0.665, 3.444, 16.284], [-1.108, 4.981, 16.289], [0.223, 1.135, 16.288], [1.992, 3.187, 18.067], [-1.998, 3.955, 18.071], [5.546, 0.11, 18.067], [3.77, 1.65, 18.071], [0.222, 4.726, 18.067], [1.552, 0.882, 18.063], [-0.224, 2.419, 18.071], [2.439, 1.909, 19.842], [4.656, 2.674, 19.863], [2.882, 4.21, 19.849], [4.214, 0.369, 19.848], [0.662, 3.443, 19.849], [-1.109, 4.977, 19.841], [0.216, 1.135, 19.841], [1.984, 3.19, 21.632], [-2.002, 3.944, 21.64], [5.541, 0.102, 21.632], [3.776, 1.654, 21.641], [0.226, 4.728, 21.632], [1.549, 0.88, 21.593], [-0.236, 2.424, 21.641]]}, "structure_relaxed_in_r2scan": {"lattice_angstrom": [[6.212, 0.0, 0.0], [-3.106, 5.38, 0.0], [0.0, 1.78, 37.036]], "species": ["Be", "Be", "Be", "Be", "Be", "Be", "Be", "Be", "Be", "Be", "Be", "N", "N", "N", "N", "Al", "Al", "Al", "Al", "N", "N", "N", "N", "Al", "Al", "Al", "Al", "N", "N", "N", "N", "Al", "Al", "Al", "Al", "N", "N", "N", "N", "Al", "Al", "Al", "Al", "N", "N", "N", "N", "Al", "Al", "Al", "Al", "N", "N", "N", "N", "Al", "Al", "Al", "Al", "N", "N", "N", "N", "Al", "Al", "Al", "Al", "N", "N", "N", "N", "Al", "Al", "Al", "Al", "N", "N", "N", "N", "Al", "Al", "Al", "Al", "Be", "Be", "Be", "Be", "Be", "Be", "Be", "Be", "Be", "Be", "Be", "Be", "Be", "Be", "Be", "Be", "Be", "Be", "Be", "Be", "Be", "Be", "Be", "Be", "Be", "Be", "Be", "Be", "Be", "Be", "Be", "Be", "Be", "Be", "Be", "Be", "Be", "Be", "Be", "Be", "Be", "Be"], "cartesian_positions_angstrom": [[-1.048, 3.298, -13.67], [3.385, 4.636, -13.668], [2.333, 0.13, -13.673], [1.136, 3.996, -13.546], [2.903, 2.396, -13.547], [0.633, 1.671, -13.547], [4.659, 0.894, -13.45], [4.605, 2.27, -11.822], [5.872, 0.263, -11.819], [3.508, 0.149, -11.826], [1.538, 2.695, -11.806], [4.653, 2.67, -10.254], [0.021, 5.382, -10.254], [-0.013, 0.015, -10.252], [1.552, 2.689, -10.222], [-1.552, 4.483, -9.743], [3.105, 1.785, -9.639], [1.559, 4.485, -9.638], [-0.005, 1.796, -9.636], [-1.553, 4.483, -7.803], [3.103, 1.792, -7.751], [1.555, 4.48, -7.75], [0.0, 1.795, -7.749], [-0.007, 5.374, -7.175], [0.008, -0.004, -7.174], [-1.555, 2.698, -7.175], [1.553, 2.689, -7.158], [0.003, -0.001, -5.274], [-1.554, 2.692, -5.274], [3.104, -0.002, -5.274], [1.553, 2.69, -5.265], [1.553, 4.484, -4.68], [3.107, 1.792, -4.68], [-1.553, 4.483, -4.676], [-0.001, 1.793, -4.68], [1.553, 4.483, -2.781], [3.106, 1.793, -2.781], [-1.553, 4.483, -2.781], [0.0, 1.793, -2.781], [0.0, 0.0, -2.193], [-1.553, 2.69, -2.193], [3.106, 0.0, -2.193], [1.553, 2.69, -2.193], [0.0, 0.0, -0.294], [-1.553, 2.69, -0.294], [3.106, 0.0, -0.294], [1.553, 2.69, -0.294], [1.553, 4.483, 0.294], [3.106, 1.793, 0.294], [-1.553, 4.483, 0.294], [0.0, 1.793, 0.294], [1.553, 4.483, 2.193], [3.106, 1.793, 2.193], [-1.553, 4.483, 2.193], [0.0, 1.793, 2.193], [0.0, 0.0, 2.781], [-1.553, 2.69, 2.781], [3.106, 0.0, 2.781], [1.553, 2.69, 2.781], [-0.0, -0.0, 4.679], [-1.554, 2.689, 4.679], [3.105, -0.001, 4.679], [1.552, 2.689, 4.679], [1.552, 4.482, 5.271], [3.105, 1.792, 5.272], [-1.554, 4.482, 5.272], [-0.001, 1.793, 5.272], [-0.002, 1.793, 7.17], [1.552, 4.482, 7.169], [3.105, 1.792, 7.17], [-1.555, 4.481, 7.171], [-1.554, 2.688, 7.763], [-0.001, 5.377, 7.762], [1.552, 2.689, 7.762], [6.21, -0.0, 7.762], [4.657, 2.688, 9.666], [-0.004, 0.002, 9.661], [1.556, 2.688, 9.661], [-0.004, 5.374, 9.662], [3.109, 1.783, 10.288], [0.004, 1.8, 10.287], [-1.565, 4.481, 10.289], [1.552, 4.481, 10.29], [4.663, 2.675, 12.63], [2.866, 4.214, 12.666], [0.681, 3.463, 12.668], [4.228, 0.352, 12.673], [0.241, 1.164, 12.735], [-1.134, 4.978, 12.737], [2.462, 1.885, 12.736], [1.995, 3.19, 14.486], [5.551, 0.114, 14.483], [0.224, 4.73, 14.484], [1.555, 0.884, 14.509], [3.792, 1.652, 14.509], [-2.005, 3.942, 14.509], [-0.231, 2.438, 14.51], [2.439, 1.911, 16.287], [4.66, 2.676, 16.286], [2.883, 4.214, 16.281], [4.218, 0.368, 16.283], [0.67, 3.446, 16.279], [-1.104, 4.984, 16.286], [0.224, 1.136, 16.287], [1.995, 3.19, 18.065], [-1.994, 3.959, 18.074], [5.55, 0.117, 18.064], [3.774, 1.654, 18.072], [0.225, 4.731, 18.063], [1.556, 0.885, 18.065], [-0.221, 2.423, 18.074], [2.437, 1.916, 19.844], [4.661, 2.677, 19.87], [2.887, 4.212, 19.852], [4.22, 0.373, 19.854], [0.667, 3.445, 19.851], [-1.099, 4.986, 19.844], [0.222, 1.131, 19.845], [1.993, 3.201, 21.638], [-1.99, 3.954, 21.648], [5.546, 0.105, 21.639], [3.779, 1.658, 21.644], [0.235, 4.733, 21.636], [1.558, 0.886, 21.611], [-0.222, 2.422, 21.65]]}}], "run_times": ["structure search with the learned potential PET-MAD, 3 runs (125 to 237 atoms): 853 to 1,655 s each on 16 vCPUs (AMD EPYC, Intel Xeon).", "r²SCAN relaxation in our DFT code, 3 runs (125 to 237 atoms): 129 to 336 s each on 16 vCPUs (AMD EPYC, Intel Xeon).", "r²SCAN single point in our DFT code (237 atoms): 849 s on 16 vCPUs (AMD EPYC).", "r²SCAN single point in our DFT code, 2 runs (125 to 224 atoms): 86 to 162 s each on 16 vCPUs (AMD EPYC, Intel Xeon)."]}